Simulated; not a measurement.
{"formula": "PbCl2", "space_group": "Pnma", "property": "an insulator's gap by self-consistent GW, with excitons in the screening", "method": {"name": "QSGW with the vertex, starting from the crystal as relaxed in r²SCAN+rVV10", "program": "VASP 6.6.1; our DFT code", "as_run": ["QSGW with the vertex, by VASP on top of our DFT code's G₀W₀, on the structure that r²SCAN+rVV10 relaxed in our DFT code, without spin–orbit coupling or phonons. Starting from HSE06, the levels and orbitals are iterated in both G and the screening, first plainly and then with the attraction between electrons and holes in the screening."], "by_quantity": ["band gap, least direct gap: QSGW with the vertex"], "in_general": "Quasiparticle self-consistent GW, with a vertex that adds the attraction between electrons and holes to its screening, and so removes most of plain QSGW's excess. A like method missed measured gaps by 0.3 eV on average over 101 crystals (Großmann and colleagues, 2025). Spin–orbit coupling and phonons, which both narrow gaps, are left out. Our DFT code calculates the first step and VASP the further cycles. Our own scripts extrapolate the first step in plane waves and k-points, add the cycles' change, corrected for their coarse mesh, and interpolate onto denser bands.", "caveats": ["The vertex's step is from 4 k-points, with 56 filled bands and 44 empty ones. The numerical error is about ±0.30 eV, its largest part from the vertex's bands and cycles."]}, "notes": ["QSGW with the vertex, by VASP on top of our DFT code's G₀W₀, on the structure that r²SCAN+rVV10 relaxed in our DFT code, without spin–orbit coupling or phonons. Starting from HSE06, the levels and orbitals are iterated in both G and the screening, first plainly and then with the attraction between electrons and holes in the screening.", "The attraction between electrons and holes makes the electrons screen more strongly, and that is what narrows the gap."], "values": {"band_gap_by_QSGW_with_the_vertex_in_eV": 6.05, "least_direct_gap_by_QSGW_with_the_vertex_in_eV": 6.21}, "structure": {"cell": {"a": 7.565, "b": 4.52, "c": 9.05}, "sites": [["Pb", "4c", 0.2382, 0.25, 0.0966], ["Cl", "4c", 0.0208, 0.25, 0.8382], ["Cl", "4c", 0.1422, 0.25, 0.4247]], "relaxed_in": "r²SCAN+rVV10", "starting_structure": "a measured one from the Crystallography Open Database"}, "notes_on_the_results": {"notes": ["Band gap by QSGW with the vertex: 6.05 eV, indirect, from the zone-boundary point k = (0, 0.5, 0) to a point near k = (0.36, 0.26, 0.02). The least direct gap is 6.21 eV, at a point near k = (0.33, 0.31, 0). Here k is in the reciprocal axes of the conventional cell.", "Between the two edge states HSE06 gives a gap of 4.82 eV, one step of GW from it gives 5.83, QSGW gives 6.44 and QSGW with the vertex gives 6.05.", "Spin–orbit coupling narrows r²SCAN's gap by 0.72 eV, which isn't included."], "on_the_method": {"uncertainty_of_the_calculation": {"band gap": "0.3 eV"}}}, "run_times": {"this_calculation": ["Our DFT code, G₀W₀@HSE06 quasiparticle energies with their ground state (12 atoms, 12 k-points, 759 bands, 100 eV screening cutoff): 69 min on 4 vCPUs (AMD EPYC).", "Our DFT code, G₀W₀@HSE06 quasiparticle energies with their ground state (12 atoms, 18 k-points, 759 bands, 100 eV screening cutoff): 12 min on 16 vCPUs (Intel Xeon).", "Our DFT code, G₀W₀@r²SCAN quasiparticle energies with their ground state, 3 runs (12 atoms, 2 k-points): from 41 s (759 bands, 100 eV screening cutoff) to 4.2 min (1,561 bands, 165 eV screening cutoff) on 4 vCPUs (AMD EPYC), summing to 6.3 min.", "Our DFT code, G₀W₀@r²SCAN quasiparticle energies with their ground state (12 atoms, 2 k-points, 3,018 bands, 260 eV screening cutoff): 11 min on 16 vCPUs (Intel Xeon).", "Our DFT code, r²SCAN+rVV10 single point with band energies, 2 runs (12 atoms, 45 k-points): 11 s (bands at 8 k-points) and 12 s (bands at 1 k-point) on 4 vCPUs (AMD EPYC).", "Our DFT code, r²SCAN single point, 2 runs (12 atoms): 5 s (45 k-points) and 18 s (120 k-points) on 4 vCPUs (AMD EPYC).", "Our DFT code, r²SCAN single point with band energies, 3 runs (12 atoms, 45 k-points): from 5 s (bands at 73 k-points) to 8 s (bands at 69 k-points) on 16 vCPUs, summing to 18 s.", "Our DFT code, r²SCAN single point with band energies, 2 runs (12 atoms, 45 k-points): 5 s (bands at 3 k-points) and 10 s (bands at 10 k-points) on 4 vCPUs (AMD EPYC).", "Our DFT code, r²SCAN+SOC single point with band energies (12 atoms, 45 k-points, with a search for the band edges over many further k-points): 2.6 min on 16 vCPUs (AMD EPYC)."]}}